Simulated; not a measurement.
{"defect": "a vacancy of O", "place": "2.1 Å into the amorphous HfO₂ from interface 2, amorphous In₃GaZn₂O₈ over amorphous HfO₂", "stack": "amorphous HfO₂ on amorphous In₃GaZn₂O₈", "series": ["the O vacancy in a stack of amorphous HfO₂ on amorphous In₃GaZn₂O₈, by its depth at interface 2, amorphous In₃GaZn₂O₈ over amorphous HfO₂"], "model": "The clean cell has 260 atoms and is 11.0 × 11.0 Å in the plane. It repeats 14 Å of amorphous In₃GaZn₂O₈ and 12 Å of amorphous HfO₂, with no vacuum. The periodic stack has 14 Å of amorphous In₃GaZn₂O₈ and 12 Å of amorphous HfO₂, with two abrupt interfaces and no hydrogen. Both glasses were melted and quenched together, with walls to keep their cations from mixing, on the learned potential NEP89, and then annealed on the learned potential PET-MAD, while a restraint kept the layers from polarising along the normal. This one was chosen from 8 that r²SCAN relaxed, by their energies, gaps, built-in fields and odd coordinations. It was quenched as InGaZnO₄, and In then replaced half of the Ga, evenly in depth and on the sites with more neighbours. r²SCAN aged it by keeping whichever of 812 local disturbances lowered it, and relaxed its atoms and its period at a fixed area. The glass rearranged on that replacement, with atoms moving by up to 2.3 Å, so a site may have other neighbours than in the InGaZnO₄ stack. The disorder of so small a cell leaves a built-in field of about 0.4 V/nm in the amorphous In₃GaZn₂O₈, in r²SCAN. It is one model of many possible local structures.", "method": "Plane-wave PAW DFT in our DFT code, with waves that fade out about a cutoff of 510 eV and end at 561, the one k-point (¼, ¼, ¼) and 0.01 eV of Gaussian smearing. The meta-GGA r²SCAN and the screened hybrid HSE06 each relaxed all the atoms, at a fixed lattice. The learned potential PET-MAD, which knows no charge, relaxed 40 starts near this site and proposed 14 forms. Rough neutral single points, and then the relaxed states' orbitals, suggested which charges could be stable with the Fermi level between about -0.2 and 3.9 eV on HSE06's scale below. No charge past ±4 was tried, nor past ±2 in a cell that differs from the clean one only by an O atom or an added H. r²SCAN relaxed the likeliest forms, and some that were built by rule, with the charge +2, +1 or 0. In each charge that it held, it also relaxed any new form among the lowest two that another learned potential found from those forms and 32 or more distortions. That search had two rounds, whose starts and forms are counted together, repeats included. The second had more and other distortions, and handed up to twice as many forms to r²SCAN. HSE06 relaxed the lowest of them and further starts, with the charge +2 or 0. Each charge's lowest state was then solved again, in every functional, with a free spin and a search for lower electronic states. A charge counts only if it stays at the defect. Its periodic images are removed by this study's own solution of Komsa and Pasquarello's model, with a Gaussian charge and a fitted dipole between layers of calculated permittivity, lined up at the far atoms. As a check, HSE06 relaxed each state again in a cell of twice the area, without that search. A layer's band edges are calculated apart, in the same functional on a k-mesh, and lined up by the potential at its inner atoms. They are the bulk material's, and lack a thin layer's confinement, though a monolayer's are those of the lone sheet. A crystal's have r²SCAN's shift from spin–orbit coupling, which nothing else has, and a glass's lie in the tails of its bands. No energy has vibrations or temperature.", "known_errors": "Against 10 measured levels of dangling bonds at Si and SiC under SiO₂, HSE06 was 0.58 eV off on average (28% of the gap). That failed our check, as it did no better between like cases than predicting no change. On Si its +1/0 levels were on average 0.31 eV too low (28%), and its 0/−1 levels 0.13 eV too high (12%). On SiC those of a C adatom over a second-layer C, which may not be the measured centre, were 2.01 eV too high (62%). Against 46 measured levels of main-group defects in bulk crystals, placed in the middle of such stacks' channels, HSE06 gave a value for 43, and was 0.13 eV off on average (7% of the gap). That missed our marks, but beat predicting no change between like cases. Against 24 measured levels of transition metals placed likewise, HSE06 was 0.18 eV off on average (13% of the gap). That passed our check. Against 9 measured levels in insulators, which are less surely assigned, HSE06 gave a value for 7, and was 0.54 eV off on average (8% of the insulator's calculated gap), mostly too low. That missed our marks, but beat predicting no change between like cases. Against 36 measured valence offsets at insulators, HSE06 was 0.73 eV off on average (36% of their size), mostly too low. That missed our marks, but beat predicting no change between like cases. HSE06's isotropic hyperfine couplings were a median of 22% from 9 measured ones. That missed our marks, but beat predicting no change between like cases. A 4×4 k-mesh moved r²SCAN's formation energies of seven defects by up to 0.03 eV (about 1%) in a stack on Si that is 12 Å wide, and a Si vacancy's by 0.18 eV (about 5%) in one of 11 Å. The search for forms had one round unless the method says two, and it can miss a lower one, above all in a glass. After one round, a harder search put some charge over 0.1 eV lower in r²SCAN in 18 of 70 random defects, by 0.55 eV on average (19% of those formation energies) and up to 1.3. After two, a third round did so in 8 of 50 others, by 0.47 eV on average (23% of those formation energies) and up to 1.0. A state with fewer than two unpaired electrons had our DFT code's light search for lower electronic states, and its standard one lowered none of 180 such states. In 139 defects, VASP's r²SCAN levels on the same structures differed by 0.02 eV on average (0.8% of the first layer's HSE06 gap).", "notes": ["No vacancy was annealed. An ionic glass can close up around an ionised one, so charge +2 may reach lower forms, which would raise its levels. In two bulk cells of amorphous IGZO, anneals gained 0.5 to 0.9 eV, though much of that may have been the glass's own ageing.", "None of the other charges that were tried gave HSE06 a deep level in that range. This cell can't show a shallow level.", "The defect may have further levels in its own layer's wider gap, since a charge whose orbital lies in the bands of amorphous In₃GaZn₂O₈ can't be kept on it here.", "In HSE06 the valence band of amorphous HfO₂ reaches into the gap of amorphous In₃GaZn₂O₈, to 0.06 eV, so a level or a Fermi level under that lies in that band."], "conventions": "Edges, levels and orbitals count from each functional's own valence edge of amorphous In₃GaZn₂O₈, where that layer comes nearest to the defect. A formation energy has the Fermi level there, and exchanges atoms with O₂ molecules. Atoms keep their numbers in the clean stack. The near atoms' places count from the defect's centre, with z across the layers. Each is at its periodic image nearest that, so a bond may cross the cell's edge. An IAO charge is an atom's charge in our DFT code's intrinsic atomic orbitals.", "the_site_in_the_clean_stack_in_HSE06": {"atoms": [{"atom": "O108", "bonds_angstrom": ["Hf 2.062", "Hf 2.154", "Hf 2.157", "Hf 2.795"], "bond_angles_degrees": [93.6, 95.5, 103.3, 110.0, 121.0, 134.0], "iao_charge": -0.78}], "distances_between_its_neighbours_angstrom": [3.31, 3.46, 3.64, 3.69, 3.97, 4.24]}, "band_edges_eV": {"HSE06": {"amorphous In₃GaZn₂O₈": {"valence": 0.0, "conduction": 2.26}, "amorphous HfO₂": {"valence": 0.06, "conduction": 5.61}}, "HISS": {"amorphous In₃GaZn₂O₈": {"valence": 0.0, "conduction": 3.19}, "amorphous HfO₂": {"valence": 0.05, "conduction": 6.41}}, "TASK": {"amorphous In₃GaZn₂O₈": {"valence": 0.0, "conduction": 2.07}, "amorphous HfO₂": {"valence": -0.12, "conduction": 5.19}}, "r²SCAN": {"amorphous In₃GaZn₂O₈": {"valence": 0.0, "conduction": 1.18}, "amorphous HfO₂": {"valence": -0.05, "conduction": 4.4}}}, "lowest held charges as the Fermi level rises through the gap of amorphous In₃GaZn₂O₈": {"HSE06": ["+2"], "HISS": ["+2"], "TASK": ["+2"], "r²SCAN": ["+2"]}, "charge_states": [{"charge": "+2", "formation_energy_eV": {"HSE06": -1.85, "HISS": -2.6, "r²SCAN": 0.11}, "in_HSE06": {"net_spin_moment_mu_B": 0, "atoms": [{"atom": "Hf149", "bonds_angstrom": {"O256": 2.021, "O238": 2.066, "O183": 2.072, "O207": 2.089, "O244": 2.106, "O99": 2.107}, "iao_charge": 1.49, "iao_charge_in_the_clean_stack": 1.52}, {"atom": "Hf156", "bonds_angstrom": {"O183": 2.072, "O216": 2.074, "O226": 2.078, "O247": 2.085, "O254": 2.088, "O246": 2.092}, "iao_charge": 1.55, "iao_charge_in_the_clean_stack": 1.59}, {"atom": "Hf150", "bonds_angstrom": {"O61": 1.982, "O100": 2.015, "O225": 2.124, "O258": 2.134, "O74": 2.149, "O207": 2.185}, "iao_charge": 1.53, "iao_charge_in_the_clean_stack": 1.57}, {"atom": "Hf148", "bonds_angstrom": {"O74": 2.004, "O98": 2.007, "O216": 2.02, "O99": 2.094, "O86": 2.213, "O94": 2.519}, "iao_charge": 1.57, "iao_charge_in_the_clean_stack": 1.54}, {"atom": "In27", "bonds_angstrom": {"O181": 2.077, "O75": 2.086, "O81": 2.101, "O234": 2.21, "O240": 2.212}, "iao_charge": 1.17, "iao_charge_in_the_clean_stack": 1.16}, {"atom": "O207", "bonds_angstrom": {"Hf149": 2.089, "Hf150": 2.185, "In31": 2.259}, "bond_angles_degrees": [108.0, 117.6, 125.3], "iao_charge": -0.82, "iao_charge_in_the_clean_stack": -0.83}, {"atom": "Zn53", "bonds_angstrom": {"O110": 1.889, "O204": 1.931, "O94": 1.973, "O67": 2.069}, "bond_angles_degrees": [85.1, 88.5, 103.6, 109.4, 122.2, 127.6], "iao_charge": 1.5, "iao_charge_in_the_clean_stack": 1.51}, {"atom": "O99", "bonds_angstrom": {"Zn46": 2.001, "Hf148": 2.094, "Hf149": 2.107}, "bond_angles_degrees": [89.8, 115.4, 140.1], "iao_charge": -0.95, "iao_charge_in_the_clean_stack": -1.1}], "distances_across_the_defect_angstrom": {"Hf149–Hf156": 3.55, "Hf149–Hf150": 3.66, "Hf156–Hf148": 3.79, "Hf150–Hf148": 3.84, "Hf149–Hf148": 3.95, "Hf156–Hf150": 4.5}, "new_bonds_angstrom": {"In27–O240": 2.21, "Zn49–O98": 2.13, "Zn53–O67": 2.07, "O92–Hf180": 2.39, "O99–Hf149": 2.11, "Hf142–O199": 2.27}, "broken_bonds_angstrom": {"In27–O207": 2.93, "Zn53–O99": 3.59, "O98–Hf169": 3.19, "Hf159–O199": 3.81}, "largest_move_of_a_host_atom_angstrom": {"within 5 Å": 1.33, "beyond": 0.76}, "included_correction_for_periodic_images_eV": 0.15, "near_atoms_angstrom": {"O183": [0.57, -1.39, -1.15], "O99": [1.35, 0.52, 1.36], "Hf149": [0.96, -1.5, 0.88], "Hf156": [1.02, 0.38, -2.12], "O216": [0.72, 2.07, -0.95], "O207": [-0.98, -1.47, 1.65], "Hf150": [-2.38, -0.03, 0.79], "O74": [-1.2, 1.59, 1.54], "Hf148": [0.55, 2.43, 1.03], "O226": [-0.88, 0.12, -2.91], "O100": [-2.7, -1.19, -0.83], "O247": [2.95, 0.45, -1.35], "O258": [-2.92, 1.37, -0.72], "O256": [2.89, -1.75, 0.34], "O244": [0.68, -3.49, 0.27], "Zn46": [1.61, 0.01, 3.27], "Hf158": [-2.83, 0.32, -2.48], "O238": [1.73, -1.92, 2.76], "O246": [1.32, -0.82, -3.81], "O254": [1.08, 1.93, -3.52], "O61": [-3.66, -1.32, 1.6], "O225": [-3.81, 1.27, 1.67], "O98": [1.31, 3.12, 2.76], "O86": [-0.33, 4.41, 0.63], "In31": [-1.5, -3.56, 2.33], "O81": [0.2, 0.27, 4.63], "O94": [2.45, 3.98, 0.44], "In27": [-1.56, -0.86, 4.46], "O181": [-2.74, 0.79, 4.01], "O204": [4.62, 1.69, 0.94], "Zn53": [3.71, 3.2, 1.74], "O75": [-2.54, -2.63, 3.94], "O234": [-0.21, -2.49, 5.11], "O110": [3.85, 3.58, 3.59], "O67": [5.21, 4.33, 0.89], "O240": [-2.61, -0.54, 6.38]}}, "change of HSE06's formation energy in a cell of twice the area, eV": 0.05, "higher_forms_without_the_electronic_search": {"r²SCAN": [{"eV_higher": 0.07, "net_spin_moment_mu_B": 0, "new_bonds_angstrom": {"In27–O240": 2.26, "Zn53–O67": 2.07, "O92–Hf180": 2.36, "O99–Hf149": 2.19, "Hf142–O199": 2.27}, "broken_bonds_angstrom": {"In27–O207": 2.77, "Zn53–O99": 3.48, "Hf159–O199": 3.82}}]}}], "to_add_to_HSE06's_formation_energies_eV": {"with O from amorphous HfO₂ that is in equilibrium with the element Hf": -5.2}, "charges_tried_and_not_held": {"HSE06": {"0": "an electron lay in the stack's own empty states, wholly or in part"}, "r²SCAN": {"+1": "an electron lay in the stack's own empty states, wholly or in part", "0": "an electron lay in the stack's own empty states, wholly or in part"}}, "agreement_of_the_functionals": {"formation_energies_of_one_sign": "0 of 1"}, "run_times": ["r²SCAN relaxation in our DFT code, 12 runs (259 to 260 atoms): 135 to 600 s each on 16 vCPUs (AMD EPYC, Intel Xeon).", "search of the defect's forms with the learned potential PET-MAD, 2 runs (259 atoms): 265 to 391 s each on 16 vCPUs (AMD EPYC).", "r²SCAN single point with a search for lower states in our DFT code, 2 runs (259 to 260 atoms): 209 to 336 s each on 32 vCPUs (AMD EPYC).", "r²SCAN rough single points on the proposed forms in our DFT code, 3 runs (259 atoms): 121 to 226 s each on 16 vCPUs (AMD EPYC).", "relaxations with a learned potential, and not DFT, 2 runs (259 atoms): 10 to 17 s each on one shared H100.", "HSE06 relaxation in our DFT code, 3 runs (259 to 519 atoms): 29 to 63 s each on one H200.", "HSE06 single point with a search for lower states in our DFT code (260 atoms): 1,199 s on 32 vCPUs (AMD EPYC).", "HSE06 relaxation in our DFT code, 2 runs (259 to 520 atoms): 41 to 49 s each on one H100.", "HSE06 single point with a search for lower states in our DFT code (259 atoms): 72 s on one H200.", "HISS single point with a search for lower states in our DFT code (259 atoms): 85 s on one H200.", "HISS single point with a search for lower states in our DFT code (260 atoms): 1,479 s on 32 vCPUs (AMD EPYC).", "TASK single point with a search for lower states in our DFT code, 2 runs (259 to 260 atoms): 177 to 285 s each on 32 vCPUs (AMD EPYC)."]}